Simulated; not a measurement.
{"formula": "Hf5Te4", "space_group": "I4/m", "property": "dilute substitutional solute", "of": {"solute": "Zn"}, "method": {"name": "r²SCAN supercell, relaxed in a fixed cell and corrected for its strain", "program": "dft", "known_error": "In pure non-magnetic metals, plain r²SCAN missed 22 measured heats of solution by 0.13 eV on average and up to 0.5, 32 changes of volume by 0.6 Å³ and up to 3.8, with transition metals' the worst, and 18 bindings with a vacancy by 0.07 eV and up to 0.2, and all three heats at saturation were 0.3 to 0.7 eV too high; no compound was checked."}, "notes": ["One atom of Zn took the place of one of Hf or Te in a supercell of 54 atoms that repeats every 10.7 Å, and the atoms were relaxed in the fixed cell. Each of three unlike sites was calculated.", "An element's sites are numbered in the order in which the structure lists them.", "The values leave out spin–orbit coupling."], "values": {"replaces": "Hf", "site": ["Hf", "2a", 0, 0, 0], "heat_of_solution_from_its_element_eV": 0.76, "chemical_potential_of_the_replaced_atom_for_that_heat_from_its_element_eV": -0.25, "heat_of_solution_at_saturation_eV": 1.06, "change_of_volume_Å3_per_solute_atom": -6.7}, "structure": {"cell": {"a": 10.708, "c": 3.802}, "sites": [["Hf", "2a", 0, 0, 0], ["Hf", "8h", 0.3106, 0.3691, 0], ["Te", "8h", 0.0524, 0.2836, 0]], "relaxed_in": "r²SCAN", "starting_structure": "a calculated one from the Materials Project"}, "ground_state": {"method": "r²SCAN", "program": "dft", "energy_above_hull_meV_per_atom": 27, "magnetic_order": "none"}, "notes_on_the_results": {"notes": ["Its heat of solution on Hf1 is 0.76 eV, counted from hcp Zn (space group P6_3/mmc). By these energies the host lies above a mixture of other phases, and so can't grow in equilibrium. The conditions that those would set stand in for its growth, with a chemical potential, counted from the element at 0 K, of −0.25 eV for Hf. The heat would be 1.19 eV on Te and 1.25 eV on Hf2. At saturation the heat on Hf1 is 1.06 eV, with chemical potentials, counted from the elements at 0 K, of −0.30 eV for Zn and −0.25 eV for Hf, in equilibrium with solid Hf₃Te₂ from the Materials Project, solid HfTe₂ from the Materials Project and solid HfZn₂ from the Materials Project. The higher the heat at saturation, the less dissolves. The host lies 27 meV per atom above its competing phases of other formulas, and is taken as level with them for the chemical potentials, which is a convention: setting them by the host and some of those phases could move a heat by many times that much.", "With the Zn on Hf1, relaxing moves the nearest atoms: 4 Te by 0.18 Å outwards; 8 Hf by 0.12 Å inwards. The Zn stays on the site, and as nearest neighbours has 8 Hf at 3.00 Å and 4 Te at 3.27 Å. By the cell's stress and the host's bulk modulus, each atom of Zn would shrink the crystal by 6.7 Å³, or 28% of a mean atom's volume. This state has no moments, and no run started with one on the solute.", "On Te the Zn would change the volume by −3.3 Å³, and has 6 Hf at 2.70 to 2.92 Å. On Hf2 it would change the volume by +3.4 Å³, ends 0.59 Å off the site, and has 4 Hf at 2.73 to 3.11 Å and 4 Te at 2.88 to 2.94 Å.", "No site between the atoms was calculated. Each cell was relaxed again after the Zn had been pushed 0.3 Å off its place, so that no symmetry could hold it. That gained no more than 0.02 eV. A lower form may still have been missed. Zero-point motion and the entropy of vibrations are left out."]}, "run_times": {"this_property": ["Choice of a supercell: 3 s on 16 vCPUs (AMD EPYC).", "r²SCAN single point (9 atoms, 648 k-points): 7 s on 16 vCPUs (AMD EPYC).", "r²SCAN single point, 5 runs: from 13 s (9 atoms, 648 k-points) to 4.7 min (54 atoms, 108 k-points) on 16 vCPUs (AMD EPYC), summing to 11 min.", "r²SCAN relaxation in a fixed cell, 9 runs (54 atoms, 3×3×3 k-mesh): from 42 s (5 steps) to 5.5 min (7 steps) on 16 vCPUs (AMD EPYC), summing to 27 min.", "Together these used 10 vCPU-hours.", "Its runs, timed or not, include those on the perfect crystal, but not any shared ones behind its elements' energies and its competing phases."]}}